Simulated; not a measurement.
{"formula": "NiGa", "space_group": "Pm-3m", "property": "Bader charges", "method": {"name": "r²SCAN, with Bader's analysis of the density", "program": "our DFT code", "known_error": "In our tests on over 100 crystals, our DFT code's and VASP's mean charges of an element differed by 0.01 e in the median, and by about 0.3 e at most, in perchlorates, where our DFT code's match a calculation with all the electrons."}, "notes": ["A Bader charge is not an oxidation state: in a salt it's usually smaller, and in an alloy it also counts how the atoms share the space.", "Our own script averages the atoms' charges, and gives any maximum of the density on a bond between two like atoms of a non-metal or metalloid to those atoms.", "Electrons between the atoms, as in an electride, count as an atom's unless the density has a maximum there.", "The remaining notes are on the crystal's structure and ground state.", "A real form can lie above another if it is made at high pressure or temperature. DFT can also misrank two forms, as r²SCAN puts rutile above anatase, and hcp Co above bcc."], "values": {"mean_charges_e": {"Ni": -0.34, "Ga": 0.34}, "mean_basin_volumes_Å3": {"Ni": 12.0, "Ga": 11.8}}, "structure": {"cell": {"a": 2.878}, "sites": [["Ni", "1a", 0, 0, 0], ["Ga", "1b", 0.5, 0.5, 0.5]], "relaxed_in": "r²SCAN", "starting_structure": "a measured one from the Crystallography Open Database"}, "ground_state": {"method": "r²SCAN", "program": "our DFT code", "energy_above_hull_meV_per_atom": 40, "magnetic_order": "none"}, "notes_on_the_results": {"notes": ["The remaining notes are on the crystal's structure and ground state.", "The crystal lies 40 meV per atom above another structure of this formula, one built by analogy with a form of NiIn, in space group P6/mmm."]}, "run_times": {"this_property": ["Our DFT code, r²SCAN single point with Bader charges (2 atoms, 8,788 k-points): 3 s on 4 vCPUs (AMD EPYC)."]}}